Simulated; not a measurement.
{"formula": "AgTaO3", "space_group": "R-3c", "property": "band gap under pressure", "method": {"name": "r²SCAN, from cells of slightly less and more volume with the shape and atoms relaxed, at 0 K", "program": "dft", "known_error": "In our tests of r²SCAN on nine mostly stiff crystals without moments, the gap's dE/d ln V was on average 1.0 eV from the measured one and its dE/dP 7 meV per GPa, though a soft crystal's error per GPa can be many times that."}, "notes": ["The slopes leave out spin–orbit coupling, which can change them.", "The remaining notes are on the crystal's structure and ground state.", "r²SCAN puts Cu's and Ag's filled d levels too high, so such a compound's gap is typically 0.8 to 1.5 eV too narrow, and can close."], "values": {"gap_slope_with_pressure_meV_per_GPa": -8.6, "gap_slope_with_log_volume_eV": 1.68, "least_direct_gap_slope_with_log_volume_eV": 1.28, "hydrostatic_bulk_modulus_GPa": 195}, "structure": {"cell": {"a": 5.522, "c": 13.763}, "sites": [["Ag", "6a", 0, 0, 0.25], ["Ta", "6b", 0, 0, 0], ["O", "18e", 0.442, 0, 0.25]], "relaxed_in": "r²SCAN", "starting_structure": "a calculated one from the Materials Project"}, "ground_state": {"method": "r²SCAN", "program": "dft", "energy_above_hull_meV_per_atom": 0, "band_gap_eV": 2.31, "band_gap_with_spin_orbit_eV": 2.25, "magnetic_order": "none"}, "notes_on_the_results": {"notes": ["With 2% less and more volume (steps of 0.02 in ln V), and the shape and atoms relaxed, the pressure changes by +4.10 and −3.69 GPa, which is a bulk modulus of 195 GPa. Each 1% of volume changes a by 0.34% and c by 0.31%.", "The r²SCAN gap changes by −32 meV when squeezed and by +36 meV when stretched, so dE/d ln V is 1.68 eV and dE/dP is −8.6 meV per GPa.", "The least direct gap changes by −24 meV when squeezed and by +27 meV when stretched, so its dE/d ln V is 1.28 eV and its dE/dP is −6.6 meV per GPa."]}, "run_times": {"this_property": ["r²SCAN relaxation in a fixed cell, 7 runs (10 atoms, 7×7×7 k-mesh): from 5 s (1 step) to 9 s (3 steps) on 16 vCPUs (AMD EPYC), summing to 51 s.", "r²SCAN single point with band energies, 3 runs (10 atoms, bands at 42 k-points): from 7 s to 8 s (both of those: 4×4×4 k-mesh) on 4 vCPUs (AMD EPYC), summing to 23 s.", "Together these used 15 vCPU-minutes."]}}